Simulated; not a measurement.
{"title": "HBr breaking the Ge–Ge dimer bond of (*Ge)₂(*GeH)Ge(OH), on Ge(100)-(2×1), with one OH and one H on each dimer, and every OH on the same side of the row, at site 2", "sort": "cleavage of a dimer bond", "process": "chemical etching, by neutral molecules or atoms in a vacuum, with no ions, light or solvent", "equation": "(*Ge)₂(*GeH)Ge(OH) + HBr(g) → (*Ge)₂GeBr(OH) + *GeH₂", "notation": "A star marks an atom that is bound to the rest of the solid, a dot a dangling bond, and (g) one molecule or atom in the gas.", "surface": "Ge(100)-(2×1), with one OH and one H on each dimer, and every OH on the same side of the row.", "molecules": ["HBr, hydrogen bromide"], "series": [{"series": "A molecule breaks one of a surface atom's bonds (the proton's relay: none; the surface: Ge(100)-(2×1), with one OH and one H on each dimer, and every OH on the same side of the row; the site: 2; the bond: to *GeH (a dimer bond); the atom's end groups: (OH); the atom's bonds to the solid: 3)", "what_changes": "the etchant", "here": "HBr"}, {"series": "A molecule breaks one of a surface atom's bonds (the etchant: HBr; the proton's relay: none; the surface: Ge(100)-(2×1), with one OH and one H on each dimer, and every OH on the same side of the row; the site: 2; the atom's end groups: (OH); the atom's bonds to the solid: 3; the kind of bond: one to the solid)", "what_changes": "the bond", "here": "to *GeH (a dimer bond)"}, {"series": "A molecule breaks one of a surface atom's bonds (the etchant: HBr; the proton's relay: none; the atom's end groups: (OH); the atom's bonds to the solid: 3; the kind of bond: one to the solid)", "what_changes": "the surface and its site, and where an atom has unlike bonds the one that breaks", "here": "Ge(100)-(2×1), with one OH and one H on each dimer, and every OH on the same side of the row; site 2; (*Ge)₂(*GeH)Ge(OH); bond to *GeH (a dimer bond)"}], "method": {"slab": "The slab was cut from the bulk crystal, with 7 atomic layers and an H-capped back. The lowest 2 layers and their H are held. The best arrangements from annealing with the learned potential PET-MAD-S were at most 0.01 eV lower in DFT. For this record DFT relaxed all but the 32 held atoms of the slab's 84 (Ge₅₆H₂₄O₄), in a periodic cell of 11.31 by 11.31 Å at 90° (1.28 nm²) that is 27.5 Å high. The cell's sides and the held atoms' places were set beforehand, with our DFT code, another plane-wave PAW code.", "dft": "Plane-wave PAW DFT in VASP 6.6.1, with a cutoff of 500 eV, a 2×2 mesh of k-points shifted from Γ by 0.5 and 0.5 of a step, Gaussian smearing of 0.01 eV and a dipole correction. Each gas is one molecule in a box, at the same cutoff. The PAW datasets are VASP's Br_GW, Ge_GW, Ge_d, H_GW and O_GW_new, whose projectors are applied in real space on slabs. Of an element's two, the one with the d shell as valence is for its atoms in the bonds that the search named, those that leave, those bound to N, O or F before the step, and a gas's. Structures were converged on r²SCAN+rVV10's own forces, to 0.03 eV/Å unless a doubt says otherwise, by our optimiser, in which a learned potential only chooses the next point. Each energy is then a single point from a fresh start, with its total moment held at a whole number. Where a closed shell on a slab had orbitals that polarise easily, or a narrow gap, a start with opposed moments was tried too, and a triplet if that won, if the gap was narrow or, in r²SCAN+rVV10, if one atom had filled and empty levels close together. A molecule with a small gap was tried at other total moments. Other methods began from r²SCAN+rVV10's moments, and on a slab kept an open shell's total. The lowest state is given, and that search can miss a lower one. The values in HSE06-D3(BJ), rev-vdW-DF2 and RPBE are such single points on r²SCAN+rVV10's structures, and not those methods' own minima or saddles. RPBE has no dispersion term, so can put a state that dispersion binds, as it does a large adsorbed molecule, far too high. Short launches in RPBE start each run, seed its spins, and print the charges of r²SCAN+rVV10's orbitals, which they then hold still. Their energies and forces, of which VASP can warn, aren't used. HSE06's exact exchange is on VASP's coarser grid (PRECFOCK = Fast), which by an estimate puts about 1% of such cases off by 0.02 to 0.05 eV, or over 10% of a small value.", "search": "Paths were searched with the potential PET-MAD (PET-MAD-S 1.6, learned from r²SCAN without spin), with D3(BJ) added. From 1 choice of reacting atoms it relaxed 160 poses with the bonds half made, tried to climb from 13 of them to saddles, and drove the bonds from 42 other starts, and found 1 path. One of the lowest paths was then tried in DFT. Each saddle has a negative curvature in DFT, and was followed down on both sides. A lower path, or another reaction altogether, may exist. Any barrier between the gas and the path's start wasn't searched for in DFT. Beside those counts, a second search from 22 new starts, with another learned potential, offered DFT no further path. The lowest product was also sought by a second search, from new starts. Adsorbed forms were then sought again, by 113 relaxations on PET-MAD, this time also keeping those in which a proton passes to a base. DFT relaxed 3 of the new forms, which gave the adsorbed complex.", "clusters": "A value “on a cluster” is the slab's in HSE06-D3(BJ), plus the named method's less HSE06-D3(BJ)'s on H15BrGe9O, which is cut from each structure around the reacting atoms, with H on its 12 cut bonds. A gas is its own cluster. Those runs are PySCF's, all-electron and scalar-relativistic (X2C), with density fitting and no counterpoise correction. The functionals are in x2c-TZVPPall with added diffuse functions, and the VV10 and rVV10 terms are evaluated on densities that were converged without them. Whatever the cluster leaves out, such as most of a molecule's binding by dispersion, stays the hybrid's. As a test of the cut, the change from r²SCAN+rVV10 to HSE06-D3(BJ) in the barrier differs by 0.02 eV between cluster and slab, or 1% of that value. In six steps of deposition, ωB97M-V's values on a cluster lay a mean 0.07 eV (6%) from its values on the whole slab in our DFT code, mostly binding more, and 0.19 eV (25%) for one adsorption.", "zero_point_terms": "They are harmonic, from the vibrations of 11 atoms at and around the reacting bonds, with all the others held. DFT's are from central differences of 0.03 Å, which soften the turning of an X–H, so that a free H₂'s or HF's reads up to about 200i cm⁻¹. "}, "known_errors": ["Where 17 saddles from the same search were set against experiments, mostly for small molecules on silicon and metals, r²SCAN+rVV10's energy from the gas was off by 0.38 eV on average (70% of their mean size), and too low in 16. Against seven measured activation energies of eliminations from silanes, halodisilanes and germanes in the gas, r²SCAN+rVV10 with zero-point terms was off by 0.18 eV on average (8%), and missed our mark on the changes between like reactions (0.28 eV off, or about 100% of their mean size). On those molecules ωB97M-V (7%) and CCSD(T) (5%) met our marks. The highest step of one atom's removal didn't predict the measured activation energies of eight whole etches of Si and SiO₂, and missed our mark. Three of those, all by halogens or their atoms, had a stage for which no path to a stable product was found, and the other five were off by 0.8 eV on average (about 80%). These checks, and any counts of repeated searches, are from calculations in our DFT code, another code. The quickest 26 of 28 steps that were searched afresh in both codes had the same sort of outcome, though in one a search found only a part of the path. Their r²SCAN+rVV10 barriers and other energies differed by a mean 0.018 eV (under 2%), and by at most 0.05 eV but for two reaction energies (0.13 and 0.28 eV), whose searches probably found different products. The other 2 weren't compared.", "In a random 44 steps with a whole barrier, a harder search from another seed moved that by a mean 0.04 eV (3%), and lowered no highest saddle by over 0.05 eV, but in two it found only a barrier 0.3 or 0.5 eV (5 or 48%) higher. Of eight with a partial or stray path, it lowered one by 1.05 eV (75% of those barriers' mean). Of 11 with no barrier, it gave a saddle in one. ", "Energies are electronic ones, extrapolated to no smearing, with no zero-point, thermal or entropy terms and no spin–orbit coupling. They hold for this slab and coverage, and the slab's size wasn't varied for this case.", "A lower adsorbed form may still lie nearby. "], "doubts": ["Some of these results are doubtful; see the notes after them."], "reacting_bonds": {"mechanism_searched": "The reacting Ge atom gains Br, and the Ge atom from which it parts gains H.", "site_and_mechanism": "directly", "bonds_to_form": ["Ge49–Br85", "Ge52–H86"], "bonds_to_break": ["Br85–H86", "Ge49–Ge52"]}, "outcome": "One saddle was found on the path.", "values": [{"quantity": "barrier", "definition": "The energy of the saddle less that of the adsorbed complex. The path itself starts 0.65 eV above the latter, and no barrier between those two was calculated.", "eV": {"r²SCAN+rVV10": 1.61, "HSE06-D3(BJ)": 1.74, "rev-vdW-DF2": 1.53, "RPBE": 1.42, "ωB97M-V on a cluster": 1.87}, "agreement": "The slab's 3 methods with dispersion span 0.21 eV, or 13% of r²SCAN+rVV10's value.", "zero_point_term_to_add_eV": {"r²SCAN+rVV10": -0.17}}, {"quantity": "saddle's energy from the gas", "definition": "The energy of the saddle less that of the reactants apart. It's negative where the saddle lies below the gas's level.", "eV": {"r²SCAN+rVV10": 0.63, "HSE06-D3(BJ)": 0.75, "rev-vdW-DF2": 0.52, "RPBE": 1.17, "ωB97M-V on a cluster": 0.97}, "agreement": "The slab's 3 methods with dispersion agree on the sign, and span 0.23 eV, or 37% of r²SCAN+rVV10's value. RPBE, without dispersion, has the same sign as r²SCAN+rVV10.", "zero_point_term_to_add_eV": {"r²SCAN+rVV10": -0.01}}, {"quantity": "reverse barrier", "definition": "The energy of the saddle less that of the path's end.", "eV": {"r²SCAN+rVV10": 1.5, "HSE06-D3(BJ)": 1.61, "rev-vdW-DF2": 1.33, "RPBE": 1.35, "ωB97M-V on a cluster": 1.84}, "agreement": "The slab's 3 methods with dispersion span 0.28 eV, or 19% of r²SCAN+rVV10's value.", "zero_point_term_to_add_eV": {"r²SCAN+rVV10": -0.07}}, {"quantity": "adsorption energy", "definition": "The energy of the adsorbed complex less that of the reactants apart. It's negative where the gas binds, and includes a proton's move to a base. Only places near the reacting sites were searched.", "eV": {"r²SCAN+rVV10": -0.97, "HSE06-D3(BJ)": -0.99, "rev-vdW-DF2": -1.01, "RPBE": -0.25, "ωB97M-V on a cluster": -0.9}, "agreement": "The slab's 3 methods with dispersion agree on the sign, and span 0.04 eV, or 4% of r²SCAN+rVV10's value. RPBE, without dispersion, has the same sign as r²SCAN+rVV10.", "zero_point_term_to_add_eV": {"r²SCAN+rVV10": 0.15}}, {"quantity": "reaction energy", "definition": "The energy of the path's end less that of the reactants apart. It's negative where the step releases energy. The product is the minimum in which this path ends, and may not be the lowest.", "eV": {"r²SCAN+rVV10": -0.87, "HSE06-D3(BJ)": -0.86, "rev-vdW-DF2": -0.81, "RPBE": -0.18, "ωB97M-V on a cluster": -0.87}, "agreement": "The slab's 3 methods with dispersion agree on the sign, and span 0.06 eV, or 7% of r²SCAN+rVV10's value. RPBE, without dispersion, has the same sign as r²SCAN+rVV10.", "zero_point_term_to_add_eV": {"r²SCAN+rVV10": 0.06}}], "rate_constants": {"about": "log₁₀ of rates in s⁻¹ over one saddle at one site, by harmonic transition-state theory. Each takes its method's energies, and r²SCAN+rVV10's quantum vibrations of the atoms that the zero-point terms cover, with those under 50 cm⁻¹ raised to that. The spread is that of the methods with dispersion. It isn't the whole error, since tunnelling, other paths, anharmonic motion and the other atoms' entropy are left out. None is given where a barrier is too low for the theory, or from a molecule that the method binds by under 3kT. They haven't been checked against measurements, and aren't rates of growth or etching.", "tables": [{"of": "From the gas over the saddle. It's for a free site and an ideal gas at 1 Torr, and holds while adsorbed molecules mostly desorb again. None is given where they would mostly fill the site.", "rates": [{"celsius": 250, "log10_per_second": {"r²SCAN+rVV10": -3.6, "HSE06-D3(BJ)": -4.7, "rev-vdW-DF2": -2.5, "RPBE": -8.7, "ωB97M-V on a cluster": -6.8}, "spread_in_decades": 4.3}, {"celsius": 600, "log10_per_second": {"r²SCAN+rVV10": -1.0, "HSE06-D3(BJ)": -1.7, "rev-vdW-DF2": -0.4, "RPBE": -4.1, "ωB97M-V on a cluster": -3.0}, "spread_in_decades": 2.6}]}, {"of": "From the adsorbed complex over the saddle. The molecule can desorb instead, so this doesn't rank gases by how readily they react.", "rates": [{"celsius": 25, "log10_per_second": {"r²SCAN+rVV10": -11.6, "HSE06-D3(BJ)": -13.8, "rev-vdW-DF2": -10.3, "RPBE": -8.4, "ωB97M-V on a cluster": -16.1}, "spread_in_decades": 5.8}, {"celsius": 250, "log10_per_second": {"r²SCAN+rVV10": -0.8, "HSE06-D3(BJ)": -2.1, "rev-vdW-DF2": -0.1, "RPBE": null, "ωB97M-V on a cluster": -3.4}, "spread_in_decades": 3.3}, {"celsius": 600, "log10_per_second": {"r²SCAN+rVV10": 5.0, "HSE06-D3(BJ)": 4.2, "rev-vdW-DF2": 5.4, "RPBE": null, "ωB97M-V on a cluster": 3.4}, "spread_in_decades": 2.0}]}, {"of": "Backwards from the path's end over the saddle.", "rates": [{"celsius": 25, "log10_per_second": {"r²SCAN+rVV10": -11.9, "HSE06-D3(BJ)": -13.7, "rev-vdW-DF2": -9.0, "RPBE": -9.3, "ωB97M-V on a cluster": -17.6}, "spread_in_decades": 8.6}, {"celsius": 250, "log10_per_second": {"r²SCAN+rVV10": -1.5, "HSE06-D3(BJ)": -2.5, "rev-vdW-DF2": 0.2, "RPBE": 0.0, "ωB97M-V on a cluster": -4.7}, "spread_in_decades": 4.9}, {"celsius": 600, "log10_per_second": {"r²SCAN+rVV10": 4.1, "HSE06-D3(BJ)": 3.5, "rev-vdW-DF2": 5.1, "RPBE": 5.0, "ωB97M-V on a cluster": 2.2}, "spread_in_decades": 2.9}]}]}, "notes": ["In the adsorbed complex a proton is already shared or has passed to a base, and no other bond has changed. That is the lowest state found before the highest saddle.", "A separate search over sites and conformers found no product of this equation alone that lies more than 0.05 eV below this path's."], "states": {"about": "All of these are r²SCAN+rVV10's, unless a key names another method. An atom's number is its place in the cell, and a bonded neighbour is any atom within about 1.3 times the sum of the covalent radii, which at a saddle can be a mere contact. Energies count from the surface before the step, with any arriving gas far away. An imaginary wavenumber is from DFT's curvature along a direction that the optimiser's model gave, so its size is roughly a lower limit. Stiff vibrations are the harmonic ones above 1300 cm⁻¹, of the atoms around the reacting bonds alone. A slab's gap and edges are those of the whole thin slab at its k-points, surface states and underside included, so they aren't the material's own. Those points omit Γ, so they can overstate even the slab's gap, and serve only to compare states. Where a molecule has no bound empty level, its LUMO is a state of its box. The dipole is the whole cell's, and is positive where its positive end is on top. Bader's charges are left out where their basins were doubtful, and on a slab with covalent bonds between like atoms, where their signs can mislead. Hirshfeld's are on another scale, and are usually several times smaller. ", "in_order": [{"state": "the surface before the step", "is": "a minimum", "lengths_Å": {"Ge49–Ge52": 2.51}, "stiff_vibrations_per_cm": [2062, 3757], "bonded_neighbours_Å": {"Ge49": "O73 1.80, Ge42 2.44, Ge41 2.45, Ge52 2.51", "Ge52": "H78 1.54, Ge44 2.44, Ge45 2.45, Ge49 2.51"}, "hirshfeld_charges_e": {"Ge49": 0.17, "Ge52": 0.06}, "gap_eV": {"r²SCAN+rVV10": 1.4, "HSE06-D3(BJ)": 1.77}, "band_edges_from_the_vacuum_eV": {"r²SCAN+rVV10": {"highest_filled": -5.08, "lowest_empty": -3.68}, "HSE06-D3(BJ)": {"highest_filled": -5.32, "lowest_empty": -3.55}}, "dipole_e_Å": -0.15}, {"state": "the arriving gas", "is": "a molecule of HBr", "lengths_Å": {"Br85–H86": 1.42}, "stiff_vibrations_per_cm": [2650], "bonded_neighbours_Å": {"Br85": "H86 1.42", "H86": "Br85 1.42"}, "hirshfeld_charges_e": {"Br85": -0.09, "H86": 0.09}, "homo_lumo_gap_eV": {"r²SCAN+rVV10": 6.77, "HSE06-D3(BJ)": 7.31}}, {"state": "the adsorbed complex", "is": "a minimum off the path, the lowest that was found before the step's heavy atoms react, which may lie at another site", "energy_eV": -0.97, "lengths_Å": {"Br85–H86": 3.68, "H86–O73": 1.0, "Br85–H74": 2.04}, "stiff_vibrations_per_cm": [1500, 2075, 2656, 3191], "bonded_neighbours_Å": {"O73": "H86 1.00, H74 1.03, Ge49 1.97", "H74": "O73 1.03", "Br85": "none", "H86": "O73 1.00"}, "hirshfeld_charges_e": {"O73": -0.17, "H74": 0.1, "Br85": -0.27, "H86": 0.14}, "gap_eV": {"r²SCAN+rVV10": 1.39, "HSE06-D3(BJ)": 1.75}, "dipole_e_Å": -0.34, "other_bonds_since_the_reactants": "O73–H86 formed"}, {"state": "the path's start", "is": "a minimum", "energy_eV": -0.32, "lengths_Å": {"Ge49–Br85": 4.03, "Ge52–H86": 3.98, "Br85–H86": 1.43, "Ge49–Ge52": 2.52}, "stiff_vibrations_per_cm": [2049, 2599, 3686], "bonded_neighbours_Å": {"Ge49": "O73 1.81, Ge42 2.43, Ge41 2.47, Ge52 2.52", "Ge52": "H78 1.54, Ge44 2.45, Ge45 2.45, Ge49 2.52", "Br85": "H86 1.43", "H86": "Br85 1.43"}, "hirshfeld_charges_e": {"Ge49": 0.16, "Ge52": 0.05, "Br85": 0.02, "H86": 0.08}, "gap_eV": {"r²SCAN+rVV10": 1.4, "HSE06-D3(BJ)": 1.76}, "dipole_e_Å": -0.07}, {"state": "the saddle", "is": "a saddle", "energy_eV": 0.63, "lengths_Å": {"Ge49–Br85": 3.27, "Ge52–H86": 1.76, "Br85–H86": 2.03, "Ge49–Ge52": 3.04}, "angles_deg": {"H86–Br85–Ge49": 31, "Ge52–Ge49–Br85": 67, "Br85–H86–Ge52": 132, "Ge49–Ge52–H86": 34}, "imaginary_wavenumber_per_cm": 503, "stiff_vibrations_per_cm": [2091, 3539], "bonded_neighbours_Å": {"Ge49": "O73 1.79, H86 1.86, Ge42 2.43, Ge41 2.47, Ge52 3.04", "Ge52": "H78 1.53, H86 1.76, Ge45 2.44, Ge44 2.44, Ge49 3.04", "Br85": "none", "H86": "Ge52 1.76, Ge49 1.86"}, "hirshfeld_charges_e": {"Ge49": 0.24, "Ge52": 0.12, "Br85": -0.21, "H86": -0.04}, "gap_eV": {"r²SCAN+rVV10": 1.32, "HSE06-D3(BJ)": 1.7}, "dipole_e_Å": -0.63}, {"state": "the path's end", "is": "a minimum", "energy_eV": -0.87, "lengths_Å": {"Ge49–Br85": 2.36, "Ge52–H86": 1.52, "Br85–H86": 2.8, "Ge49–Ge52": 4.45}, "stiff_vibrations_per_cm": [2086, 2150, 3769], "bonded_neighbours_Å": {"Ge49": "O73 1.81, Br85 2.36, Ge42 2.43, Ge41 2.46", "Ge52": "H86 1.52, H78 1.54, Ge44 2.43, Ge45 2.44", "Br85": "Ge49 2.36", "H86": "Ge52 1.52"}, "hirshfeld_charges_e": {"Ge49": 0.23, "Ge52": 0.1, "Br85": -0.1, "H86": -0.07}, "gap_eV": {"r²SCAN+rVV10": 1.48, "HSE06-D3(BJ)": 1.85}, "dipole_e_Å": -0.21}]}, "structures": {"about": "Positions in Å of the reacting groups and the atoms that hold them, with the vacuum along +z. The minima and saddles are r²SCAN+rVV10's. The slab is periodic in its plane, so two bonded atoms may be printed a cell apart.", "the path's start": "Ge41 4.29 4.19 14.12; Ge42 7.16 6.99 13.93; Ge44 6.98 1.49 14.05; Ge45 9.84 4.30 14.02; Ge49 6.25 5.17 15.26; Ge52 7.98 3.34 15.30; O73 6.05 5.95 16.88; H78 8.37 2.99 16.75; Br85 5.26 2.99 18.50; H86 6.58 3.11 19.02", "the saddle": "Ge41 4.23 4.15 14.16; Ge42 7.21 7.04 13.88; Ge44 6.97 1.45 14.08; Ge45 9.86 4.35 13.99; Ge49 6.07 5.39 15.25; Ge52 8.17 3.19 15.31; O73 5.97 6.26 16.80; H78 8.72 2.81 16.69; Br85 5.57 3.18 17.61; H86 6.73 3.86 16.09", "the path's end": "Ge41 4.27 4.14 14.08; Ge42 7.16 7.08 13.98; Ge44 7.03 1.43 14.04; Ge45 9.86 4.27 14.03; Ge49 5.58 5.81 15.31; Ge52 8.68 2.62 15.38; O73 4.36 7.05 15.80; H78 9.74 1.56 15.73; Br85 6.46 5.30 17.44; H86 8.11 3.17 16.68"}, "notes_on_the_results": {"doubts": ["The path's start lies 0.65 eV above the adsorbed complex. No path up to it was converged, so a higher saddle may lie there."]}, "run_times": ["search for the step's paths with the learned potential PET-MAD and D3(BJ) (86 atoms): 4,769 s on 16 vCPUs (AMD EPYC).", "starts for a second search with the learned potential PET-MAD and D3(BJ) (86 atoms): 238 s on 8 vCPUs (AMD EPYC).", "searches for saddles and their ends with a learned potential, and not DFT (86 atoms): 59 s on one shared H100.", "search for the lowest product with the learned potential PET-MAD and D3(BJ) (86 atoms): 304 s on 16 vCPUs (AMD EPYC).", "first guesses at the step's saddles with the learned potential PET-MAD and D3(BJ) (86 atoms): 266 s on 16 vCPUs (AMD EPYC).", "relaxations with a learned potential, and not DFT (86 atoms): 38 s on one shared H100.", "checks of the proposed structures with the learned potential PET-MAD and D3(BJ) (86 atoms): 25 s on 8 vCPUs (AMD EPYC).", "search for adsorbed complexes with the learned potential PET-MAD and D3(BJ) (86 atoms): 532 s on 16 vCPUs (AMD EPYC).", "single points of a molecule or a capped cluster in HSE06-D3(BJ), ωB97M-V, r²SCAN+rVV10, in a triple-zeta basis, in PySCF (24 atoms): 320 s on 16 vCPUs (AMD EPYC).", "single points of a molecule or a capped cluster in HSE06-D3(BJ), ωB97M-V, r²SCAN+rVV10, in a triple-zeta basis, in PySCF (2 atoms): 10 s on 8 vCPUs (AMD EPYC).", "single points of a molecule or a capped cluster in HSE06-D3(BJ), ωB97M-V, r²SCAN+rVV10, in a triple-zeta basis, in PySCF, 4 runs (26 atoms): 265 to 340 s each on 32 vCPUs (AMD EPYC, Intel Xeon)."]}